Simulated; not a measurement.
{"formula": "SrGe2", "space_group": "P-3m1", "property": "surface energy and work function", "of": {"face": "(1 0 -1 1)", "termination": "Ge, with Sr at 0.77 Å beneath it as cut"}, "method": {"name": "r²SCAN on a slab", "program": "dft", "known_error": "In our r²SCAN tests, work functions were 0.2 eV too low on average and up to 0.7 (37 faces of 16 crystals), and five elements' mean surface energies within 21% of measurement; compounds' are untested."}, "notes": ["The surface stress is rough: in our test on one face of a metal, it went from 0.8 to 1.9 N/m with the mesh and the thickness.", "The cut breaks 15.4 Sr–Ge (3.17 Å) and 3.9 Ge–Ge (2.58 Å) bonds per nm², for the two new faces together.", "The slab is bare and stoichiometric. A learned potential (PET-OMat) chose its cut and starting positions, from which r²SCAN relaxed it. A reconstruction may have been missed, and no other thickness was tried.", "The remaining notes are on the crystal's structure and ground state.", "The measured crystal that matches it was made under high pressure, and may be only metastable at normal pressure."], "values": {"surface_energy_J_per_m2": 0.7, "work_function_eV": 3.39, "tensile_surface_stress_averaged_over_directions_N_per_m": 1.4, "outer_atoms_move_out_from_slab_middle_A": {"Ge": -0.14}}, "structure": {"cell": {"a": 4.124, "c": 5.166}, "sites": [["Sr", "1a", 0, 0, 0], ["Ge", "2d", "1/3", "2/3", 0.4046]], "relaxed_in": "r²SCAN", "starting_structure": "a measured one from the Crystallography Open Database", "slab": {"atoms": 15, "thickness_A": 14.7, "surface_cell": {"a": 4.12, "b": 6.61, "gamma": 71.8}}}, "ground_state": {"method": "r²SCAN", "program": "dft", "energy_above_hull_meV_per_atom": 0, "magnetic_order": "none"}, "run_times": {"this_property": ["The learned potential PET-OMat, first guess at the structure, which DFT may not use (3 atoms): 7 s on 4 vCPUs (Intel Xeon).", "The learned potential PET-OMat, screening and relaxations of candidate slabs, 3 runs (at most 112 atoms): from 18 s (1 face) to 87 s (12 faces) on 16 vCPUs, summing to 2.1 min.", "r²SCAN relaxation in a fixed cell, 3 runs (cell with vacuum, 6 steps): from 22 s (15 atoms, 81 k-points) to 41 s (18 atoms, 54 k-points) on 16 vCPUs (AMD EPYC), summing to 97 s.", "r²SCAN single point, 4 runs: from 20 s (6 atoms, 1,456 k-points) to 31 s (15 atoms, 196 k-points, cell with vacuum) on 16 vCPUs (AMD EPYC), summing to 1.8 min.", "r²SCAN single point, 2 runs (3 atoms, 4,508 k-points): 60 s each on 4 vCPUs (AMD EPYC).", "Together these used 96 vCPU-minutes.", "These runs were for 3 cuts of its faces together."]}}